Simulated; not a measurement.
{"material": "amorphous Si₆₂Al₃₈ oxynitride with 27% N", "family": "silicate glasses and oxynitrides", "design": {"base": "Si", "second": "Al", "second_percent": 38, "third": null, "third_percent": 0, "fourth": null, "fourth_percent": 0, "nitrogen": 27}, "nominal_atomic_percent": {"Al": 14.65, "N": 16.59, "O": 44.87, "Si": 23.89}, "method": "One cell of this glass, which learned potentials quenched from the melt and DFT then relaxed. One cell's values scatter about the glass's. Springs kept the hot anions from pairing. So fast a quench leaves more disorder than a real glass has, and the composition may really crystallise or unmix. VASP then calculated the cells in r²SCAN+rVV10 at one k-point, without spin. A cell counts as relaxed if no force is over 0.15 eV/Å. A learned potential proposes how the ions follow a strain or a field, and directions in which it slides are pinned. That can leave one cell's modulus a fifth too high. The moduli are Voigt's averages, an upper bound. Neighbours are counted within 1.32 times the cation's usual distance to its three nearest anions, and their means are over the cations. The mean bond length averages each kind of bond's median. The formation energy is from the elements' crystals and molecules, whose runs had their own cutoff and k-meshes, with no correction. The electrons' responses are plain r²SCAN's. The spectrum is of independent electrons on a finer mesh, with the empty bands raised by HSE06's shift. Tauc's line is fitted where α is 30,000 to 200,000 per cm, and no gap is given where it ends well below the cells' lowest transitions. The index is at 633 nm, from ε∞ in a finite field, with that spectrum's dispersion.", "check_against_measurements": {"summary": "Against measurements on dense films and bulk glasses of oxides and oxynitrides, this method's mean error, and its root-mean-square error in a change, were: density 1% low and 5% (45 cases); Young's modulus 18% low and 21% (29 cases); index 1% high and 3% (34 cases); dielectric constant κ 3% low and 37% (76 cases); Tauc gap 13% low and 23% (31 cases, and 1 with no value). Over amorphous materials of all sorts, they were 1% high and 2% for 50 bond lengths, and 1% high and 13% for 53 coordination numbers. No formation energy or thermal conductivity was compared.", "properties": {"density": {"bar": "met", "least_change_taken_as_resolved": "12%"}, "Young's modulus": {"bar": "missed, with an error in a change of 21% (23% among films), against a bar of 11% and 64% for predicting no change", "least_change_taken_as_resolved": "26%"}, "refractive index": {"bar": "missed, with an error in a change of 4.1% among films, against a bar of 3.5% and 19% for predicting no change", "least_change_taken_as_resolved": "7%"}, "dielectric constant κ": {"bar": "missed, with an error in a change of 37% (45% among films), against a bar of 15% and 90% for predicting no change", "least_change_taken_as_resolved": "45%"}, "Tauc gap": {"bar": "missed, with an error in a change of 23%, against a bar of 9% and 39% for predicting no change", "least_change_taken_as_resolved": "26%"}, "mean bond length": {"bar": "missed, with an error in a change of 2.7% among films, against a bar of 2% and 22% for predicting no change", "least_change_taken_as_resolved": "4%"}, "mean coordination number": {"bar": "missed, with an error in a change of 13% (15% among films), against a bar of 10% and 69% for predicting no change", "least_change_taken_as_resolved": "17%"}}}, "atoms_in_the_cell": {"Al": 15, "N": 17, "O": 45, "Si": 24}, "density_g_per_cm3": 2.836, "youngs_modulus_gpa": 136.735, "mean_coordination": 4.231, "mean_bond_length_angstrom": 1.74, "formation_energy_ev_per_atom": -2.444, "static_dielectric_constant": 6.995, "refractive_index": 1.707, "tauc_gap_ev": 5.763, "bulk_modulus_gpa": 95.182, "shear_modulus_gpa": 54.235, "electronic_dielectric_constant": 2.865, "hse06_gap_between_levels_at_gamma_ev": 4.859, "failures": [], "structure_from_the_learned_potential": {"cubic_cell_side_angstrom": 10.638, "positions_angstrom": {"Al": [[7.796, 6.629, 3.934], [8.234, 9.086, 4.85], [3.567, 8.568, 0.426], [3.037, 3.504, 4.716], [4.239, 5.665, 6.714], [1.142, 9.132, 1.693], [3.212, 7.404, 3.263], [5.445, 7.23, 9.519], [1.496, 6.211, 5.687], [4.852, 0.978, 8.815], [5.91, 8.652, 1.938], [5.611, 2.867, 6.537], [8.134, 4.042, 3.92], [8.631, 1.42, 3.701], [4.344, 5.872, 1.002]], "N": [[5.156, 7.477, 0.683], [4.784, 8.412, 3.38], [2.291, 7.612, 1.55], [7.831, 8.297, 3.079], [3.979, 3.753, 6.325], [3.602, 1.091, 10.216], [8.443, 7.057, 7.529], [7.696, 2.651, 2.758], [1.548, 9.978, 3.321], [1.284, 0.681, 8.597], [1.498, 4.547, 4.998], [8.513, 1.223, 0.298], [1.798, 2.118, 4.305], [6.866, 7.709, 5.359], [6.337, 8.121, 8.23], [5.808, 0.935, 6.62], [9.496, 2.86, 4.804]], "O": [[0.252, 5.805, 1.133], [5.995, 5.635, 6.943], [8.588, 9.487, 9.369], [8.988, 5.266, 2.878], [7.152, 3.319, 5.737], [1.362, 6.715, 9.614], [7.819, 0.288, 4.897], [1.764, 7.625, 4.532], [0.16, 6.424, 6.707], [2.033, 9.746, 0.235], [4.304, 6.605, 5.181], [8.27, 5.55, 0.485], [6.34, 0.265, 9.443], [9.857, 3.434, 1.057], [2.189, 3.171, 8.54], [9.15, 0.057, 2.786], [4.958, 2.704, 8.351], [3.296, 1.156, 2.264], [5.827, 1.454, 1.283], [9.999, 8.848, 4.857], [10.278, 2.674, 9.218], [4.698, 9.052, 6.027], [9.127, 4.332, 7.247], [3.544, 0.141, 7.452], [7.108, 3.28, 10.632], [1.449, 10.054, 5.966], [2.658, 6.663, 7.031], [3.884, 5.192, 8.464], [5.679, 4.714, 1.464], [0.753, 1.332, 0.473], [8.677, 5.694, 5.194], [8.065, 9.677, 6.884], [2.853, 5.215, 0.46], [4.652, 9.847, 1.126], [0.452, 2.489, 6.68], [7.412, 9.573, 0.997], [4.525, 3.495, 3.734], [3.792, 0.516, 4.722], [8.402, 1.654, 7.179], [6.614, 5.244, 3.78], [3.69, 7.831, 9.311], [6.035, 5.58, 9.724], [1.671, 8.776, 8.128], [10.108, 8.773, 1.381], [4.016, 5.824, 2.792]], "Si": [[2.327, 7.352, 8.489], [0.938, 9.138, 4.684], [3.627, 3.685, 8.058], [0.627, 3.06, 5.095], [8.678, 3.052, 6.365], [1.661, 6.29, 0.539], [9.533, 5.002, 1.377], [7.979, 8.587, 8.176], [9.991, 2.127, 0.093], [8.764, 9.305, 2.062], [0.857, 2.301, 8.215], [9.324, 5.886, 6.692], [7.287, 2.186, 1.201], [6.854, 4.832, 0.192], [4.484, 10.627, 6.056], [2.518, 0.746, 3.647], [7.684, 10.53, 10.257], [7.455, 0.517, 6.499], [5.229, 4.757, 3.108], [4.355, 0.821, 1.098], [1.921, 10.21, 7.497], [5.202, 7.963, 4.912], [1.945, 0.624, 10.213], [6.804, 6.992, 6.972]]}}, "structure_relaxed_by_dft": {"cubic_cell_side_angstrom": 10.604, "positions_angstrom": {"Al": [[7.806, 6.597, 3.908], [8.198, 9.051, 4.833], [3.567, 8.54, 0.414], [3.029, 3.488, 4.689], [4.215, 5.654, 6.67], [1.142, 9.095, 1.675], [3.211, 7.364, 3.269], [5.416, 7.187, 9.47], [1.485, 6.195, 5.663], [4.841, 0.971, 8.774], [5.899, 8.616, 1.914], [5.594, 2.864, 6.52], [8.087, 4.029, 3.947], [8.597, 1.417, 3.69], [4.321, 5.838, 0.995]], "N": [[5.144, 7.43, 0.669], [4.77, 8.394, 3.351], [2.297, 7.574, 1.548], [7.815, 8.26, 3.057], [3.956, 3.741, 6.31], [3.594, 1.094, 10.171], [8.417, 7.037, 7.525], [7.655, 2.655, 2.763], [1.538, 9.942, 3.301], [1.255, 0.687, 8.57], [1.498, 4.541, 4.954], [8.5, 1.225, 0.31], [1.788, 2.107, 4.29], [6.852, 7.685, 5.331], [6.309, 8.107, 8.206], [5.78, 0.929, 6.615], [9.462, 2.847, 4.792]], "O": [[0.25, 5.803, 1.162], [5.964, 5.627, 6.903], [8.592, 9.457, 9.351], [8.94, 5.268, 2.893], [7.136, 3.306, 5.722], [1.347, 6.683, 9.585], [7.784, 0.289, 4.884], [1.751, 7.604, 4.513], [0.173, 6.382, 6.717], [2.035, 9.708, 0.225], [4.272, 6.589, 5.134], [8.256, 5.54, 0.487], [6.339, 0.274, 9.395], [9.838, 3.429, 1.091], [2.182, 3.179, 8.524], [9.127, 0.059, 2.779], [4.955, 2.708, 8.331], [3.282, 1.143, 2.25], [5.804, 1.459, 1.275], [9.958, 8.808, 4.853], [10.245, 2.697, 9.208], [4.675, 9.007, 6.011], [9.09, 4.313, 7.259], [3.521, 0.137, 7.434], [7.103, 3.264, 10.581], [1.431, 10.039, 5.938], [2.653, 6.653, 6.994], [3.869, 5.206, 8.443], [5.674, 4.699, 1.445], [0.761, 1.332, 0.486], [8.644, 5.663, 5.203], [8.041, 9.64, 6.867], [2.834, 5.168, 0.457], [4.649, 9.81, 1.099], [0.439, 2.51, 6.665], [7.382, 9.55, 0.99], [4.517, 3.455, 3.713], [3.779, 0.512, 4.709], [8.381, 1.64, 7.177], [6.59, 5.232, 3.774], [3.668, 7.818, 9.273], [6.053, 5.556, 9.649], [1.64, 8.747, 8.097], [10.079, 8.748, 1.352], [4.001, 5.786, 2.778]], "Si": [[2.308, 7.327, 8.456], [0.926, 9.109, 4.662], [3.623, 3.69, 8.044], [0.624, 3.058, 5.068], [8.669, 3.035, 6.362], [1.656, 6.262, 0.543], [9.504, 4.993, 1.396], [7.954, 8.56, 8.17], [9.968, 2.133, 0.113], [8.737, 9.274, 2.051], [0.848, 2.313, 8.199], [9.295, 5.862, 6.703], [7.264, 2.184, 1.206], [6.846, 4.815, 0.169], [4.465, 10.583, 6.042], [2.505, 0.739, 3.633], [7.673, 10.507, 10.224], [7.43, 0.511, 6.49], [5.22, 4.722, 3.09], [4.341, 0.814, 1.083], [1.893, 10.184, 7.474], [5.198, 7.94, 4.877], [1.942, 0.624, 10.179], [6.781, 6.98, 6.947]]}}, "run_times": ["melt and quench on the learned potential PET-MAD-S 1.6 (with VASP's single points, to correct its pressure), 6 runs (99 to 101 atoms): 5,071 to 5,469 s each on 4 vCPUs (AMD EPYC, Intel Xeon).", "r²SCAN+rVV10 relaxation in VASP, 6 runs (99 to 101 atoms): 290 to 566 s each on 16 vCPUs (AMD EPYC).", "r²SCAN response to a field in VASP, 4 runs (99 to 101 atoms): 970 to 1,544 s each on 16 vCPUs (AMD EPYC, Intel Xeon).", "r²SCAN+rVV10 force constants in VASP, 4 runs (99 to 101 atoms): 464 to 841 s each on 16 vCPUs (AMD EPYC).", "r²SCAN+rVV10 elastic constants in VASP, 6 runs (99 to 101 atoms): 558 to 1,442 s each on 16 vCPUs (AMD EPYC, Intel Xeon).", "HSE06 levels in VASP, 4 runs (99 to 101 atoms): 68 to 150 s each on 16 vCPUs (AMD EPYC, Intel Xeon).", "r²SCAN optical spectrum in VASP, 4 runs (99 to 101 atoms): 227 to 716 s each on 16 vCPUs (AMD EPYC, Intel Xeon)."]}